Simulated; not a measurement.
{"formula": "Mn3Co8Si5", "space_group": "Pm-3m", "property": "plasma frequency and Fermi velocity", "method": {"name": "r²SCAN", "program": "The DFT code and BoltzTraP2 26.3.1", "known_error": "In our tests on 28 metals, its plasma frequencies missed the measured ones by 13% in the median and were mostly too high, most of all in the magnets Fe and FeSn, at 1.7 and 2.6 times the measured."}, "notes": ["BoltzTraP2 interpolated the bands from 330 irreducible k-points. The sums over the Fermi surface are at 300 K, without spin–orbit coupling. The plasma frequency is Drude's, unscreened. All electrons are taken to have one mean free path λ, which isn't calculated. Correlations that make electrons heavier are left out.", "These are the figures of the magnetic order that is given, and can change much with that order.", "The remaining notes are on the crystal's structure and ground state.", "r²SCAN puts the magnetic metals Cr, Fe and Co too low in energy beside many of their compounds, so one that has been made can seem unstable, most of all where that element is among its competing phases.", "r²SCAN can give a metal moments that are too large, or that the real one lacks, and can choose the wrong order."], "values": {"plasma_frequency_eV": 3.69, "rms_fermi_velocity_1e5_m_per_s": 5.36, "resistivity_times_mean_free_path_1e-16_ohm_m2": 20.7, "spin_polarisation_of_current_percent": 100}, "structure": {"cell": {"a": 5.571}, "sites": [["Mn", "3c", 0, 0.5, 0.5], ["Co", "8g", 0.2446, 0.2446, 0.2446], ["Si", "1a", 0, 0, 0], ["Si", "1b", 0.5, 0.5, 0.5], ["Si", "3d", 0.5, 0, 0]], "relaxed_in": "r²SCAN", "starting_structure": "a calculated one, made by putting other elements into a structure from the Materials Project or the Crystallography Open Database and relaxing it with the learned potential PET-OMat"}, "ground_state": {"method": "r²SCAN", "program": "dft", "energy_above_hull_meV_per_atom": 5, "magnetic_order": "ferromagnetic"}, "notes_on_the_results": {"notes": ["The mean plasma frequency is 3.69 eV for the majority spin and 0.00 eV for the minority spin, which add in squares. In these sums the two spins have 0.20 and 0.00 states per eV and atom. With one relaxation time, the current's spin polarisation is 100%, in favour of the majority spin."]}, "run_times": {"this_property": ["r²SCAN single point with band energies, 7 runs (16 atoms, 500 k-points, spin-polarised): from 12 s (bands at 28 k-points) to 39 s (bands at 320 k-points) on 16 vCPUs (AMD EPYC), summing to 3.1 min.", "BoltzTraP2, band interpolation and Boltzmann transport, 4 runs (16 atoms, 11 bands): from 6 s (28 irreducible k-points) to 11 s (330 irreducible k-points) on 4 vCPUs (AMD EPYC), summing to 31 s.", "Together these used 52 vCPU-minutes."]}}